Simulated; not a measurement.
{"formula": "SrRh3Al2", "space_group": "P6/mmm", "property": "electric field gradients and quadrupole couplings", "method": {"name": "r²SCAN", "program": "dft", "known_error": "In our tests on 74 crystals, 83 quadrupole couplings of various elements lay typically 10% from the measured ones, and within 25% four times in five, though small ones can be far off."}, "notes": ["The gradients are for atoms at rest. Vzz is the tensor's principal value of largest size. A coupling is the size of eQVzz/h, for the isotope's tabulated quadrupole moment Q (Stone, IAEA, INDC(NDS)-0833, 2021)."], "caution": "Some of these results are doubtful; see the notes after them.", "structure": {"cell": {"a": 5.734, "c": 3.708}, "sites": [["Sr", "1a", 0, 0, 0], ["Rh", "3g", 0.5, 0, 0.5], ["Al", "2c", "1/3", "2/3", 0]], "relaxed_in": "r²SCAN", "starting_structure": "a calculated one from the Alexandria database"}, "values": {"sites": {"Sr": {"Vzz_1e21_V_per_m2": 5.2, "asymmetry": 0.0, "isotope": "87Sr", "quadrupole_coupling_size_MHz": 38.3, "highest_NQR_line_MHz": 6.39}, "Rh": {"Vzz_1e21_V_per_m2": 8.08, "asymmetry": 0.98}, "Al": {"Vzz_1e21_V_per_m2": -2.77, "asymmetry": 0.0, "Vzz_axis": "along c", "isotope": "27Al", "quadrupole_coupling_size_MHz": 9.83, "highest_NQR_line_MHz": 2.95}}}, "ground_state": {"method": "r²SCAN", "program": "dft", "energy_above_hull_meV_per_atom": 84, "magnetic_order": "none"}, "notes_on_the_results": {"notes": ["By Löwdin's projections, Al's p orbital along the axis of Vzz holds 0.75 electrons, and the two across it 0.65 each on average. These counts move charge from anions to cations, so they compare only between sites with like neighbours, and to about 0.03 electron. In our tests an imbalance of under 0.2 electron followed the gradient poorly.", "At Sr and Rh, a coarser mesh of k-points may change the gradient by up to a quarter, or by 0.04 × 10²¹ V/m² where it is small.", "Where the asymmetry is near 1, Vzz's sign and axis say little."]}, "run_times": {"this_property": ["r²SCAN single point with electric field gradients, 2 runs (6 atoms): 18 s (2,057 k-points) and 32 s (4,312 k-points) on 4 vCPUs (AMD EPYC).", "r²SCAN single point (6 atoms, 1,053 k-points): 16 s on 4 vCPUs (AMD EPYC).", "Together these used 4.4 vCPU-minutes."]}}